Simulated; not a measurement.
{"formula": "CoFeN2", "space_group": "R3m", "property": "optical response and colour of a metal", "method": {"name": "r²SCAN", "program": "dft", "known_error": "In our tests on 21 metals, its reflectance near 633 nm missed the measured one by 4 percentage points in the median, but by 19 to 28 in copper, TiN and AuAl₂, and in an earlier test by 38 in VN."}, "notes": ["The spectrum is that of independent particles, without local fields or spin–orbit coupling. The free electrons' damping isn't calculated, but taken as 0.1 eV. The transitions between bands are smeared by 0.1 eV, and their lifetimes, which would smooth peaks and dips, are left out.", "A reflectance is a flat surface's at normal incidence, and the colour is that of its mirror reflection in daylight. They and ε are means over polarisations. The film is free-standing and has that mean ε, and the sunlight is AM1.5G. The sphere is far smaller than the wavelength, and a value for a range is a mean over photon energy. The dip is the lowest clear local minimum from 390 to 750 nm, and its place is only rough.", "These are the figures of the magnetic order that is given, and can change much with that order. The plasma energy and colour can be far off if the moments are false. Its magnetic order, with its orbitals, has less symmetry than the structure, and so adds to any difference between polarisations. Domains, or warmth, would average that part out.", "The lowest plasmon is taken as the first energy at which ε₁ rises through zero with an ε₂ under 2, or under 5 if that zero is sharp. The strongest peak of energy loss can lie far higher. Over 8 eV ε₁ often grazes zero, so the plasmon can be many eV wide, and another zero could have counted. Its energy hasn't been tested against measurement.", "The remaining notes are on the crystal's structure and ground state.", "r²SCAN can give a metal moments that are too large, or that the real one lacks, and can choose the wrong order."], "caution": "The crystal's structure or ground state is in some doubt; see the notes after the results.", "structure": {"cell": {"a": 3.073, "c": 15.015}, "sites": [["Co", "3a", 0, 0, 0], ["Fe", "3a", 0, 0, 0.4977], ["N", "3a", 0, 0, 0.3734], ["N", "3a", 0, 0, 0.8742]], "relaxed_in": "r²SCAN", "starting_structure": "a guess, made by putting other elements into another crystal's structure, and relaxing or resizing it with learned potentials"}, "values": {"unscreened_plasma_energy_of_free_electrons_eV": 2.7, "polarisation_of_plasmon_and_onset": "along c", "lowest_plasmon_eV": 17.98, "interband_onset_eV": null, "reflectance_percent": {"450 nm": 51, "550 nm": 55, "633 nm": 55, "650 nm": 55}, "permittivity_at_633_nm": {"ε1": 0.23, "ε2": 22}, "dip_in_reflectance": {"wavelength_nm": 480, "reflectance_percent": 49}, "interband_ε2": {"0.5 eV": 48, "0.75 eV": 31, "1 eV": 38, "1.25 eV": 26, "1.5 eV": 25, "2 eV": 21, "3 eV": 14, "5 eV": 4.5}, "colour_CIELAB": {"L*": 79, "a*": 0, "b*": 3, "C*": 3}, "sunlight_absorbed_by_an_opaque_piece_percent": 44, "daylight_through_a_10_nm_film_percent": 24, "width_of_hyperbolic_range_eV": null, "absorption_of_a_small_sphere_in_water_um2_per_um3": {"400 to 700 nm": 16, "700 to 1350 nm": 5.1}, "mean_interband_ε2_from_800_to_2500_nm": 32}, "ground_state": {"method": "r²SCAN", "program": "dft", "energy_above_hull_meV_per_atom": 139, "magnetic_order": "antiferromagnetic"}, "notes_on_the_results": {"notes": ["The free electrons' plasma energy is 2.70 eV (2.6 across c and 2.9 along c). The plasmon is given for light polarised along c, where the crystal conducts best. That polarisation's ε₁ first rises through zero at 0.73 eV, but with an ε₂ of 34 that is too damped to count as a plasmon. The lowest zero that is sharp, or has little loss, is the plasmon at 17.98 eV.", "For light polarised along c, the ε₂ of the transitions between bands is already over 1 at 0.3 eV, the lowest energy that is looked at, so no onset is given. A clear window, in which it stays under 1 just above the plasmon, is looked for only where the plasmon lies under 5 eV.", "At 633 nm, by axis, ε is −0.35 + 23i across c and 1.4 + 21i along c. Depending on the polarisation, the reflectance runs from 53 to 59%, a contrast of 6 points.", "The absorption of a small sphere of it in water has no strong, clear peak between 0.5 and 5 eV, but rises to 83 μm² per μm³ by 5 eV. The sphere's plasmon needs ε₁ near −3.5 and a small ε₂.", "From 0.96 eV to 2.79 eV, ε₁ is negative for one polarisation and positive for another, and that is the widest of several such stretches. But to count as hyperbolic it has to be larger in size than ε₂ in both, and no such range is 0.05 eV wide. Within that stretch it comes nearest at 1.12 eV, where ε is 1.8 + 30i across c and −2.1 + 29i along c.", "The order of its spins splits polarisations that the structure makes alike, so its contrast between polarisations and any hyperbolic range may owe something to that order, and aren't given as values.", "The remaining notes are on the crystal's structure and ground state.", "In its magnetic order, a distortion strains the crystal by up to 2.3% and shifts atoms by up to 0.02 Å, which is averaged out in the structure that is given."]}, "run_times": {"this_property": ["r²SCAN single point with independent-particle optics (8 atoms, 1,008 k-points, 504-point k-mesh for the optics, 93 bands, k·p interpolation between the k-points, spin-polarised): 2.3 min on 16 vCPUs (Intel Xeon)."]}}